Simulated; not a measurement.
{"formula": "Li2Nb4O11", "space_group": "C2/c", "property": "effective masses", "method": {"name": "r²SCAN without spin–orbit coupling or phonons, as the bare bands' conductivity masses, averaged over each edge's carriers at 300 K", "program": "The DFT code and BoltzTraP2 26.3.1", "known_error": "In our tests against HSE06 with spin–orbit coupling, r²SCAN's mean masses were 8% off for the electrons of 12 semiconductors and 13% off for the holes of nine, which were mostly too light."}, "notes": ["A carrier's mass is the harmonic mean over directions.", "The distance to the next band is the least at one k-point, among the states within 0.1 eV of the edge.", "Coordinates of k are in the reciprocal axes of the conventional cell.", "The remaining notes are on the crystal's structure and ground state.", "In a wide-gap oxide of Ti, V, Nb, Ta, Mo or W, the gap in r²SCAN is typically 0 to 15% below the measured edge of absorption, by our tests."], "structure": {"cell": {"a": 10.968, "b": 6.156, "c": 12.712, "beta": 106.84}, "sites": [["Li", "8f", 0.1075, 0.2563, 0.5588], ["Nb", "4c", 0.25, 0.25, 0], ["Nb", "4e", 0, 0.617, 0.25], ["Nb", "8f", 0.1755, 0.0749, 0.2486], ["O", "4e", 0, 0.9913, 0.25], ["O", "8f", 0.077, 0.3374, 0.9079], ["O", "8f", 0.1152, 0.3656, 0.2474], ["O", "8f", 0.1576, 0.2532, 0.7206], ["O", "8f", 0.1693, 0.0731, 0.0935], ["O", "8f", 0.2465, 0.0093, 0.4058]], "relaxed_in": "r²SCAN", "starting_structure": "a calculated one from the Materials Project"}, "values": {"electron_mass_mₑ": 1.4, "electron_masses_by_direction_mₑ": {"normal to the ab plane": 1.0, "along b": 1.7, "along a": 1.9}, "electron_density_of_states_mass_mₑ": 3.2, "effective_density_of_conduction_states_at_300_K_per_cm3": 1.5e+20, "conduction_bottom_at": "zone-boundary point k = (0.5, 0.5, −0.5)", "distance_to_the_next_conduction_band_eV": 0.1, "hole_mass_mₑ": 2.8, "hole_masses_by_direction_mₑ": {"along b": 1.7, "at 6° from a": 2.5, "at 6° from the normal to the ab plane": 11}, "hole_density_of_states_mass_mₑ": 3.1, "effective_density_of_valence_states_at_300_K_per_cm3": 1.4e+20, "valence_top_at": "Γ", "distance_to_the_next_valence_band_eV": 0.0}, "ground_state": {"method": "r²SCAN", "program": "dft", "energy_above_hull_meV_per_atom": 47, "magnetic_order": "none"}, "run_times": {"this_property": ["r²SCAN single point with band energies, 6 runs (34 atoms, 30 k-points): from 12 s (bands at 28 k-points) to 75 s (bands at 320 k-points) on 16 vCPUs (AMD EPYC), summing to 4.5 min.", "BoltzTraP2, band interpolation and Boltzmann transport (34 atoms, 12 bands, 585 irreducible k-points): 23 s on 4 vCPUs (AMD EPYC).", "Together these used 73 vCPU-minutes."]}}